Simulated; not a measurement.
{"formula": "Sc(NH3)Cl3", "space_group": "P-1", "property": "refractive index and optical absorption", "method": {"name": "r²SCAN+rVV10 by independent particles, moved to HSE06's gap, without excitons, local fields, phonons or spin–orbit coupling", "program": "dft", "known_error": "In our tests on 54 crystals with direct gaps over 1.2 eV, it missed the refractive index measured below the gap by 3% on average, while Abbe numbers were about a quarter too high, and absorption near the edge was often only half the measured."}, "notes": ["Local fields would lower the index and the absorption most for light polarised perpendicular to its chains.", "The onsets rest on HSE06's gap, which is too narrow in such halides, and leave out excitons, which lower a real edge and so take back part of that error. In our tests on five, that gap lay from 1.5 eV under the measured edge of absorption to 0.3 above it.", "Coordinates of k are in the reciprocal axes of the conventional cell.", "The remaining notes are on the crystal's structure and ground state.", "The gap in r²SCAN+rVV10 is typically 20 to 30% too narrow, by our tests."], "structure": {"cell": {"a": 6.924, "b": 9.06, "c": 9.141, "alpha": 72.44, "beta": 78.03, "gamma": 78.82}, "sites": [["Sc", "2i", 0.0834, 0.1948, 0.4386], ["Sc", "2i", 0.3999, 0.3087, 0.0503], ["N", "2i", 0.2918, 0.2866, 0.5353], ["N", "2i", 0.2982, 0.7983, 0.0425], ["H", "2i", 0.1843, 0.7729, 0.0036], ["H", "2i", 0.2756, 0.4062, 0.4997], ["H", "2i", 0.2674, 0.2569, 0.6541], ["H", "2i", 0.2681, 0.762, 0.1613], ["H", "2i", 0.2842, 0.9177, 0.0134], ["H", "2i", 0.4386, 0.2488, 0.5034], ["Cl", "2i", 0.0889, 0.4212, 0.2019], ["Cl", "2i", 0.1061, 0.955, 0.6633], ["Cl", "2i", 0.2087, 0.6786, 0.434], ["Cl", "2i", 0.2272, 0.1912, 0.9241], ["Cl", "2i", 0.4, 0.08, 0.2863], ["Cl", "2i", 0.4137, 0.5503, 0.8299]], "relaxed_in": "r²SCAN+rVV10", "starting_structure": "a measured one from the Crystallography Open Database"}, "values": {"refractive_index_at_long_wavelengths": 1.75, "electronic_permittivity": 3.05, "refractive_index_at_589_nm": 1.78, "refractive_index_at_589_nm_by_polarisation": {"at 16° from a": 1.75, "at 38° from b": 1.78, "at 53° from b": 1.8}, "birefringence_at_long_wavelengths": 0.047, "birefringence_at_589_nm": 0.051, "abbe_number": 33, "onset_of_direct_absorption_at_1_per_μm_eV": 5.43, "onset_above_band_gap_eV": 0.14, "onset_of_direct_absorption_at_10_per_μm_eV": 5.58, "direct_absorption_at_589_nm_per_μm": 0, "efficiency_of_an_ideal_solar_cell_0.5_μm_thick_by_direct_absorption_percent": 0.0}, "ground_state": {"method": "r²SCAN+rVV10", "program": "dft", "energy_above_hull_meV_per_atom": 0, "magnetic_order": "none"}, "notes_on_the_results": {"notes": ["Every transition is moved up by 1.12 eV, which makes the least direct gap 5.30 eV, as in HSE06. That is also its band gap, to within 0.02 eV.", "The transition across r²SCAN+rVV10's least direct gap, at a point near k = (−0.01, 0.14, 0.1), is weak: its Kane energy 2|p|²/m is 0.01 eV, as a mean over polarisations. The first transition at that point whose mean Kane energy is 1 eV or more lies 0.71 eV higher.", "Some polarisation reaches 1 per μm at 5.39 eV, and at 5.49 eV all of them do, a spread of 0.10 eV. The first polarisation lies at 47° from b and the last at 41° from c, 90° apart.", "Up to 12 eV, the mean ε₂, smoothed, has peaks of 3.9 at 6.1 eV, 3.8 at 8.1 eV and 2.5 at 9.5 eV."]}, "run_times": {"this_property": ["HSE06 single point with band energies (32 atoms, 12 k-points, bands at 8 k-points): 38 s on 16 vCPUs (AMD EPYC).", "r²SCAN+rVV10 single point with independent-particle optics, 2 runs (32 atoms, 36 k-points): 23 s (1 k-point for the optics, 79 empty bands) and 5.5 min (127 empty bands) on 16 vCPUs (AMD EPYC).", "Together these used 1.7 vCPU-hours."]}}